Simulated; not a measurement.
{"formula": "NiRhZn2", "space_group": "P4/mmm", "property": "orbital make-up of the electronic states", "method": {"name": "r²SCAN, with Löwdin's projections of the states", "program": "our DFT code", "known_error": "In our tests on 61 crystals, our DFT code and VASP agreed within 0.05 eV on a centre and 1 point on a share nine times in ten, but another choice of orbitals often changes a share by 10 to 60% of itself, and typically moves a centre by 0.1 eV, or by 0.3 for an early metal's d and 0.7 for a metal's p."}, "notes": ["Our DFT code projects the states on free atoms' orbitals, made orthogonal by Löwdin's method, and our own script averages over energy, so counts and shares are approximate.", "A shell's centre is the mean energy of the middle 80% of its filled states, over all its element's atoms, and its marks are the means around their 10% and 90% points. Its count includes its share of the bonds, so a formally empty shell has one too.", "In our tests against measurement (in arXiv:1505.05245 and arXiv:2007.11150), r²SCAN put the d states of Zn and Cd 1.6 to 3.2 eV too high.", "Energies are from the Fermi level, and states are counted down to −12 eV, or −17 for Zn 3d. A shell may have gaps between its marks, so its centre is a mean and needn't be a level. Weight in a distant band can pull a mark far out, and the centre too.", "Densities of states are of both spins, and are converged to about 5%, except beside narrow peaks and in dips. Those at the Fermi level are averaged over about 0.1 eV, so beside a steep edge they take in its tail.", "The rest of the states lies in shells that aren't named, such as most elements' outer s, or in no orbital, as between the atoms. Most metals' empty p shells aren't projected on, so their neighbours' counts and shares take in part of that weight."], "values": {"filled_shells": {"Ni 3d": {"electrons_per_atom": 9.1, "centre_eV": -1.31, "lower_mark_eV": -2.9, "upper_mark_eV": -0.6}, "Rh 4d": {"electrons_per_atom": 8.8, "centre_eV": -2.31, "lower_mark_eV": -5.2, "upper_mark_eV": -0.7}, "Zn 3d": {"electrons_per_atom": 10.0, "centre_eV": -7.02, "lower_mark_eV": -7.4, "upper_mark_eV": -6.2}}, "states_at_the_fermi_level_per_eV_per_atom": 0.3, "mean_states_per_eV_per_atom_in_ranges_from_the_fermi_level": {"−1.5 to 0 eV": 1.56, "−0.3 to 0 eV": 0.48, "0 to 0.3 eV": 0.23, "0 to 1.5 eV": 0.3}, "shares_at_the_fermi_level_percent": {"Ni 3d": 41, "Rh 4d": 31, "Zn 3d": 2, "the rest": 26}, "states_at_the_fermi_level_per_eV_per_atom_of_its_element": {"Ni 3d": 0.5, "Rh 4d": 0.37, "Zn 3d": 0.012}}, "structure": {"cell": {"a": 4.074, "c": 3.016}, "sites": [["Ni", "1a", 0, 0, 0], ["Rh", "1c", 0.5, 0.5, 0], ["Zn", "2e", 0, 0.5, 0.5]], "relaxed_in": "r²SCAN", "starting_structure": "a calculated one from the Open Quantum Materials Database"}, "ground_state": {"method": "r²SCAN", "program": "our DFT code", "energy_above_hull_meV_per_atom": 0, "magnetic_order": "none"}, "notes_on_the_results": {"notes": ["Within 1.5 eV of the Fermi level the density of states, per eV and atom and averaged over about 0.1 eV, is highest (3.05) at −0.80 eV. It stays above half of that from −1.63 to −0.58 eV, which reaches beyond those 1.5 eV. Within 1.5 eV of the Fermi level it is lowest (0.18) at +0.30 eV."]}, "run_times": {"this_property": ["Our DFT code, r²SCAN single point with density of states (4 atoms, 972 k-points, 5,632-point k-mesh for the density of states): 22 s on 4 vCPUs (AMD EPYC)."]}}